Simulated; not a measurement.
{"formula": "BaSrFe4O8", "space_group": "P-31m", "property": "relaxed structure and formation energy", "method": {"name": "r²SCAN+U (U = 2.5 eV on Fe)", "program": "dft", "known_error": "On oxides and halides with a U in our tests, it missed measured formation enthalpies by 0.03 eV per atom and volumes by 1% on average. Its competing phases and elements may have used any of our builds. Put on one zero, their energies agreed within 0.13 meV per atom in nine of ten, but about one magnetic run in fifty ended in another state."}, "notes": ["A learned potential took the relaxation's first steps, and DFT finished it. No distortion of lower symmetry was looked for, except any that an order of spins or orbitals brings, so the crystal may be unstable against one.", "The hull is built from a list of measured and predicted phases of these elements, in the same method. Most of those were relaxed by a learned potential and then loosely by DFT, which in a few left the potential's cell as it was.", "The energies of the metals with a U, and of O₂, F₂ and Cl₂, each have a shift that is fitted to measured formation enthalpies.", "A label such as O1 counts that element's sites, in the structure's order.", "The formation energy is relative to bcc Ba, fcc Sr (ferromagnetic in r²SCAN, unlike the real metal; the moments lower that metal by about 8 meV per Sr atom), Fe's fitted energy and O₂'s fitted energy.", "In our tests on oxides, the gap in r²SCAN with a U missed measured ones by 0.5 eV on average, and was about as often too wide as too narrow.", "r²SCAN+U can choose the wrong magnetic order, or give one to a crystal that really has none."], "values": {"formation_energy_eV_per_atom": -2.175, "energy_above_hull_meV_per_atom": 0, "band_gap_eV": 3.66, "gap_is_direct": true, "least_direct_gap_eV": 3.66, "density_g_per_cm3": 4.59, "volume_Å3_per_atom": 14.89, "magnetic_order": "antiferromagnetic", "kind_of_order_is_decided_in_this_method": true, "net_moment_μB_per_formula_unit": 0.0, "dimensions_of_bonding": 3, "is_polar": false, "nearest_neighbours_Å": {"Fe–O": 1.85, "Sr–O": 2.51, "Ba–O": 2.99}, "neighbours": {"Ba": "12 O (6 at 2.99 and 6 at 3.15 Å) [BaO₁₂ cuboctahedron]", "Sr": "6 O at 2.51 Å [SrO₆ octahedron, angles 79 to 101°]", "Fe": "4 O (1 at 1.85 and 3 at 1.87 Å) [FeO₄ tetrahedron, angles 105 to 113°]", "O1": "2 Fe at 1.85 Å (180° apart) and 3 Ba at 3.15 Å", "O2": "2 Fe at 1.87 Å (115° apart), 1 Sr at 2.51 Å and 1 Ba at 2.99 Å"}, "shortest_distances_of_other_pairs_Å": {"Fe–Fe": 3.15, "Ba–Fe": 3.65, "Sr–Fe": 3.84}, "lowest_mixture_of_other_formulas": [{"formula": "BaFe4O7", "space_group": "P6_3/m", "share_of_atoms": 0.429, "formation_energy_eV_per_atom": -1.986, "structure_is_from": "the Materials Project"}, {"formula": "Sr2Fe2O5", "space_group": "Ima2", "share_of_atoms": 0.321, "formation_energy_eV_per_atom": -2.415}, {"formula": "BaFe2O4", "space_group": "Cmc2_1", "share_of_atoms": 0.25, "formation_energy_eV_per_atom": -2.172, "structure_is_from": "the Materials Project"}], "energy_above_that_mixture_meV_per_atom": -4}, "measured": ["Measured at an unlisted temperature: a = 5.446 Å and c = 8.082 Å (Cadée, Acta Crystallographica B 31, 2012, 1975; COD 2106662). The relaxed volume is 0.4% larger. In the measured cell, the relaxed fractional coordinates put every atom within 0.07 Å of its measured place.", "Measured: volume 14.62 Å³/atom (diffraction).", "Measured: volume 14.88 Å³/atom (diffraction).", "Measured: volume 14.83 Å³/atom (diffraction)."], "structure": {"cell": {"a": 5.457, "c": 8.084}, "sites": [["Ba", "1a", 0, 0, 0], ["Sr", "1b", 0, 0, 0.5], ["Fe", "4h", "1/3", "2/3", 0.2283], ["O", "2c", "1/3", "2/3", 0], ["O", "6k", 0.3389, 0, 0.2902]], "relaxed_in": "r²SCAN+U (U = 2.5 eV on Fe)", "before_relaxation": {"source": "a measured one from the Crystallography Open Database", "space_group": "P-31m", "cell": {"a": 5.446, "c": 8.082}, "sites": [["Ba", "1a", 0, 0, 0], ["Sr", "1b", 0, 0, 0.5], ["Fe", "4h", "1/3", "2/3", 0.2293], ["O", "2c", "1/3", "2/3", 0], ["O", "6k", 0.347, 0, 0.296]]}}, "notes_on_the_results": {"notes": ["Through its 12 O, Ba shares faces with 2 Sr, and edges with 6 Ba and 12 Fe. Through its 6 O, Sr shares faces with 2 Ba, and corners with 12 Fe. Through its 4 O, Fe shares edges with 3 Ba, and corners with 3 Sr and 4 Fe (Fe–O–Fe 115 to 180°).", "Learned potentials relaxed some other structures of this formula and put them higher, and DFT didn't calculate them, so one may still be lower. The nearest are in space groups Cmc2_1 and P-6m2, and are estimated to lie about 25 and 335 meV per atom higher.", "The relaxed crystal is itself among the listed phases, one from the Materials Project, and the Materials Project or the COD lists a sample in its space group.", "Occupations of the d shells' natural orbitals, out of 1 for each spin, with U = 2.5 eV on Fe: Fe, majority 0.99 × 5 and minority 0.23, 0.22 × 2, 0.14 × 2.", "The band gap is direct, at M. The conduction bands are as low at L, to within 0.01 eV."]}, "run_times": {"relaxation_and_ground_state": ["r²SCAN+U single point, 10 runs (14 atoms): from 7 s (48 k-points, light settings) to 12 s (48 k-points, spin-polarised, light settings) on 4 vCPUs (AMD EPYC), summing to 1.7 min.", "r²SCAN+U single point, 14 runs (spin-polarised): from 6 s (28 atoms, 24 k-points, light settings) to 13 s (28 atoms, 48 k-points, light settings) on 16 vCPUs (AMD EPYC), summing to 2.0 min.", "r²SCAN+U relaxation, 2 runs (14 atoms, 48 k-points, spin-polarised): 8 s (5 steps) and 10 s (6 steps) on 16 vCPUs (AMD EPYC).", "r²SCAN+U single point with band energies, 2 runs (14 atoms, 245 k-points, spin-polarised): 14 s (bands at 74 k-points) and 17 s (bands at 42 k-points) on 16 vCPUs.", "Together these used 52 vCPU-minutes."]}}